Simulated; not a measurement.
{"formula": "NbI5", "space_group": "P-1", "property": "electric field gradients and quadrupole couplings", "method": {"name": "r²SCAN+rVV10", "program": "dft", "known_error": "In our tests on 74 crystals, 83 quadrupole couplings of various elements lay typically 10% from the measured ones, and within 25% four times in five, though small ones can be far off."}, "notes": ["The gradients are for atoms at rest. Vzz is the tensor's principal value of largest size. A coupling is the size of eQVzz/h, for the isotope's tabulated quadrupole moment Q (Stone, IAEA, INDC(NDS)-0833, 2021). A site's number counts its element's sites in the structure's order.", "Spin–orbit coupling is left out, which can move the gradients at and beside I. In our tests it moved some heavy elements' by next to nothing, and Bi's in Bi₂Se₃ by over half.", "The remaining notes are on the crystal's structure and ground state.", "With spin–orbit coupling a gap in r²SCAN+rVV10 is usually too narrow, so it needn't be nearer the real one than the gap without."], "caution": "The crystal's structure or ground state is in some doubt; see the notes after the results.", "structure": {"cell": {"a": 7.031, "b": 7.623, "c": 10.353, "alpha": 108.98, "beta": 90.95, "gamma": 116.28}, "sites": [["Nb", "2i", 0.1069, 0.2231, 0.2236], ["I", "2i", 0.0759, 0.8129, 0.558], ["I", "2i", 0.1272, 0.6113, 0.85], ["I", "2i", 0.2479, 0.1897, 0.9542], ["I", "2i", 0.3167, 0.0052, 0.2507], ["I", "2i", 0.4606, 0.592, 0.3369]], "relaxed_in": "r²SCAN+rVV10", "starting_structure": "a measured one from the Crystallography Open Database"}, "values": {"sites": {"Nb": {"Vzz_1e21_V_per_m2": -5.32, "asymmetry": 0.66, "isotope": "93Nb", "quadrupole_coupling_size_MHz": 41.2, "highest_NQR_line_MHz": 6.62}, "I1": {"Vzz_1e21_V_per_m2": 21.6, "asymmetry": 0.8, "Vzz_axis": "at 12° to its shortest bond (to Nb)", "isotope": "127I", "quadrupole_coupling_size_MHz": 360, "highest_NQR_line_MHz": 98.4}, "I2": {"Vzz_1e21_V_per_m2": 22.8, "asymmetry": 0.08, "Vzz_axis": "at 13° to its shortest bond (to Nb)", "isotope": "127I", "quadrupole_coupling_size_MHz": 379, "highest_NQR_line_MHz": 113}, "I3": {"Vzz_1e21_V_per_m2": -40.6, "asymmetry": 0.24, "Vzz_axis": "at 90° to its shortest bond (to Nb)", "isotope": "127I", "quadrupole_coupling_size_MHz": 675, "highest_NQR_line_MHz": 200}, "I4": {"Vzz_1e21_V_per_m2": 25.2, "asymmetry": 0.04, "Vzz_axis": "towards a neighbouring Nb", "isotope": "127I", "quadrupole_coupling_size_MHz": 419, "highest_NQR_line_MHz": 126}, "I5": {"Vzz_1e21_V_per_m2": 22.8, "asymmetry": 0.72, "Vzz_axis": "at 13° to its shortest bond (to Nb)", "isotope": "127I", "quadrupole_coupling_size_MHz": 379, "highest_NQR_line_MHz": 105}}}, "ground_state": {"method": "r²SCAN+rVV10", "program": "dft", "energy_above_hull_meV_per_atom": 0, "magnetic_order": "none"}, "notes_on_the_results": {"notes": ["By Löwdin's projections, I3's p orbital along the axis of Vzz holds 1.88 electrons, and the two across it 1.66 each on average; I4's p orbital along the axis of Vzz holds 1.62 electrons, and the two across it 1.79 each on average; I5's p orbital along the axis of Vzz holds 1.58 electrons, and the two across it 1.76 each on average. These counts move charge from anions to cations, so they compare only between sites with like neighbours, and to about 0.03 electron. In our tests such counts followed large changes of a gradient, but not always those of about 10%.", "The remaining notes are on the crystal's structure and ground state.", "In our tests on crystals of molecules, so narrow a gap in r²SCAN+rVV10 was typically 25 to 40% narrower than HSE06's."]}, "run_times": {"this_property": ["r²SCAN+rVV10 single point with electric field gradients (12 atoms, 90 k-points): 20 s on 16 vCPUs (AMD EPYC).", "r²SCAN+rVV10 single point (12 atoms, 90 k-points): 26 s on 16 vCPUs (AMD EPYC).", "Together these used 12 vCPU-minutes."]}}